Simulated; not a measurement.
{"series": "recombinative desorption, as the site's atoms change (reaction: H* + H* → H₂(g); crystal: Si₀.₇₅Ge₀.₂₅; face: (001)-2×1; cover of the other sites: none; site: neighbouring atoms of two dimers in one row; strain: that of growth on Si)", "what_changes": "the site's atoms", "about": "These values are gathered from the members' own records, and the series may have further members that aren't given here. A pair of members is compared in the methods that have both. The methods disagree on it if two put it in opposite orders, each by more than any stated margin, and it's otherwise too close to tell if one is within that margin. Signs are counted likewise. A percentage is null where the mean size is within the margin. Agreement between methods doesn't show that they're right.", "quantities": [{"quantity": "the barrier from the lowest earlier minimum on the surface to the saddle, in eV", "methods_and_checks": ["Plane-wave PAW DFT on slabs in the DFT code, with no zero-point terms. A learned potential proposed the structures, r²SCAN+rVV10 converged them, and any other method is a single point on those. This sort of step missed our check against measurements. Against 6 measured barriers to the desorption of H₂ from Si, Ge and diamond, and of HCl and HBr from Ge, with zero-point terms added and the lowest of our mechanisms for each, r²SCAN+rVV10 was off by 0.33 eV on average (15% of their mean size), and too high in 4. On the same structures the error was 0.34 eV (15%) in HSE06-D3(BJ), 0.43 eV (19%) in rev-vdW-DF2, 0.49 eV (21%) in RPBE. Of 8 differences over 0.3 eV between those cases, r²SCAN+rVV10 had the right sign in 8, and was off by 0.63 eV (39%) on average. Most of the references rest on desorption peaks with an assumed prefactor, and are uncertain by about 15%. The largest misses, on diamond, are each for one mechanism. RPBE has no dispersion term, so can put a state that dispersion binds, as it does a large adsorbed molecule, far too high. The methods' agreement is therefore also counted without it."], "members": [{"member": "at neighbouring atoms of two dimers in one row (Ge–H and Ge–H)", "r²SCAN+rVV10": 1.44, "HSE06-D3(BJ)": 1.5, "rev-vdW-DF2": 1.21, "RPBE": 1.24}, {"member": "at neighbouring atoms of two dimers in one row (Si–H and Ge–H)", "r²SCAN+rVV10": 1.66, "HSE06-D3(BJ)": 1.68, "rev-vdW-DF2": 1.43, "RPBE": 1.45}, {"member": "at neighbouring atoms of two dimers in one row (Si–H and Si–H)", "r²SCAN+rVV10": 1.97, "HSE06-D3(BJ)": 1.9, "rev-vdW-DF2": 1.75, "RPBE": 1.76}], "agreement": {"margin": 0.03, "all methods but RPBE": {"on_each_member's_sign": {"agree": 3, "disagree": 0}, "on_each_pair's_order": {"agree": 3, "disagree": 0}}, "all methods": {"on_each_member's_sign": {"agree": 3, "disagree": 0}, "on_each_pair's_order": {"agree": 3, "disagree": 0}}, "HSE06-D3(BJ) against r²SCAN+rVV10": {"on_each_member's_sign": {"agree": 3, "disagree": 0}, "on_each_pair's_order": {"agree": 3, "disagree": 0}, "mean_difference": 0.00333, "mean_absolute_difference_as_percent_of_the_mean_size": 3.0, "mean_absolute_difference_in_changes_between_members_as_percent_of_their_mean_size": 24.5}, "rev-vdW-DF2 against r²SCAN+rVV10": {"on_each_member's_sign": {"agree": 3, "disagree": 0}, "on_each_pair's_order": {"agree": 3, "disagree": 0}, "mean_difference": -0.227, "mean_absolute_difference_as_percent_of_the_mean_size": 13.4, "mean_absolute_difference_in_changes_between_members_as_percent_of_their_mean_size": 1.9}, "RPBE against r²SCAN+rVV10": {"on_each_member's_sign": {"agree": 3, "disagree": 0}, "on_each_pair's_order": {"agree": 3, "disagree": 0}, "mean_difference": -0.207, "mean_absolute_difference_as_percent_of_the_mean_size": 12.2, "mean_absolute_difference_in_changes_between_members_as_percent_of_their_mean_size": 1.9}}}, {"quantity": "the largest rise on the whole way from the reactants to the products, any desorption included, in eV", "methods_and_checks": ["Plane-wave PAW DFT on slabs in the DFT code, with no zero-point terms. A learned potential proposed the structures, r²SCAN+rVV10 converged them, and any other method is a single point on those. This sort of step missed our check against measurements. Against 6 measured barriers to the desorption of H₂ from Si, Ge and diamond, and of HCl and HBr from Ge, with zero-point terms added and the lowest of our mechanisms for each, r²SCAN+rVV10 was off by 0.33 eV on average (15% of their mean size), and too high in 4. On the same structures the error was 0.34 eV (15%) in HSE06-D3(BJ), 0.43 eV (19%) in rev-vdW-DF2, 0.49 eV (21%) in RPBE. Of 8 differences over 0.3 eV between those cases, r²SCAN+rVV10 had the right sign in 8, and was off by 0.63 eV (39%) on average. Most of the references rest on desorption peaks with an assumed prefactor, and are uncertain by about 15%. The largest misses, on diamond, are each for one mechanism. RPBE has no dispersion term, so can put a state that dispersion binds, as it does a large adsorbed molecule, far too high. The methods' agreement is therefore also counted without it."], "members": [{"member": "at neighbouring atoms of two dimers in one row (Ge–H and Ge–H)", "r²SCAN+rVV10": 1.44, "HSE06-D3(BJ)": 1.5, "rev-vdW-DF2": 1.21, "RPBE": 1.24}, {"member": "at neighbouring atoms of two dimers in one row (Si–H and Ge–H)", "r²SCAN+rVV10": 1.66, "HSE06-D3(BJ)": 1.68, "rev-vdW-DF2": 1.43, "RPBE": 1.45}, {"member": "at neighbouring atoms of two dimers in one row (Si–H and Si–H)", "r²SCAN+rVV10": 1.97, "HSE06-D3(BJ)": 1.9, "rev-vdW-DF2": 1.75, "RPBE": 1.76}], "agreement": {"margin": 0.03, "all methods but RPBE": {"on_each_member's_sign": {"agree": 3, "disagree": 0}, "on_each_pair's_order": {"agree": 3, "disagree": 0}}, "all methods": {"on_each_member's_sign": {"agree": 3, "disagree": 0}, "on_each_pair's_order": {"agree": 3, "disagree": 0}}, "HSE06-D3(BJ) against r²SCAN+rVV10": {"on_each_member's_sign": {"agree": 3, "disagree": 0}, "on_each_pair's_order": {"agree": 3, "disagree": 0}, "mean_difference": 0.00333, "mean_absolute_difference_as_percent_of_the_mean_size": 3.0, "mean_absolute_difference_in_changes_between_members_as_percent_of_their_mean_size": 24.5}, "rev-vdW-DF2 against r²SCAN+rVV10": {"on_each_member's_sign": {"agree": 3, "disagree": 0}, "on_each_pair's_order": {"agree": 3, "disagree": 0}, "mean_difference": -0.227, "mean_absolute_difference_as_percent_of_the_mean_size": 13.4, "mean_absolute_difference_in_changes_between_members_as_percent_of_their_mean_size": 1.9}, "RPBE against r²SCAN+rVV10": {"on_each_member's_sign": {"agree": 3, "disagree": 0}, "on_each_pair's_order": {"agree": 3, "disagree": 0}, "mean_difference": -0.207, "mean_absolute_difference_as_percent_of_the_mean_size": 12.2, "mean_absolute_difference_in_changes_between_members_as_percent_of_their_mean_size": 1.9}}}, {"quantity": "the reaction energy, in eV", "methods_and_checks": ["Plane-wave PAW DFT on slabs in the DFT code, with no zero-point terms. A learned potential proposed the structures, r²SCAN+rVV10 converged them, and any other method is a single point on those. This sort of step missed our check against measurements. Against 6 measured barriers to the desorption of H₂ from Si, Ge and diamond, and of HCl and HBr from Ge, with zero-point terms added and the lowest of our mechanisms for each, r²SCAN+rVV10 was off by 0.33 eV on average (15% of their mean size), and too high in 4. On the same structures the error was 0.34 eV (15%) in HSE06-D3(BJ), 0.43 eV (19%) in rev-vdW-DF2, 0.49 eV (21%) in RPBE. Of 8 differences over 0.3 eV between those cases, r²SCAN+rVV10 had the right sign in 8, and was off by 0.63 eV (39%) on average. Most of the references rest on desorption peaks with an assumed prefactor, and are uncertain by about 15%. The largest misses, on diamond, are each for one mechanism. RPBE has no dispersion term, so can put a state that dispersion binds, as it does a large adsorbed molecule, far too high. The methods' agreement is therefore also counted without it."], "members": [{"member": "at neighbouring atoms of two dimers in one row (Ge–H and Ge–H)", "r²SCAN+rVV10": 1.02, "HSE06-D3(BJ)": 0.96, "rev-vdW-DF2": 0.68, "RPBE": 0.5}, {"member": "at neighbouring atoms of two dimers in one row (Si–H and Ge–H)", "r²SCAN+rVV10": 1.31, "HSE06-D3(BJ)": 1.24, "rev-vdW-DF2": 0.99, "RPBE": 0.82}, {"member": "at neighbouring atoms of two dimers in one row (Si–H and Si–H)", "r²SCAN+rVV10": 1.78, "HSE06-D3(BJ)": 1.69, "rev-vdW-DF2": 1.51, "RPBE": 1.35}], "agreement": {"margin": 0.03, "all methods but RPBE": {"on_each_member's_sign": {"agree": 3, "disagree": 0}, "on_each_pair's_order": {"agree": 3, "disagree": 0}}, "all methods": {"on_each_member's_sign": {"agree": 3, "disagree": 0}, "on_each_pair's_order": {"agree": 3, "disagree": 0}}, "HSE06-D3(BJ) against r²SCAN+rVV10": {"on_each_member's_sign": {"agree": 3, "disagree": 0}, "on_each_pair's_order": {"agree": 3, "disagree": 0}, "mean_difference": -0.0733, "mean_absolute_difference_as_percent_of_the_mean_size": 5.4, "mean_absolute_difference_in_changes_between_members_as_percent_of_their_mean_size": 3.9}, "rev-vdW-DF2 against r²SCAN+rVV10": {"on_each_member's_sign": {"agree": 3, "disagree": 0}, "on_each_pair's_order": {"agree": 3, "disagree": 0}, "mean_difference": -0.31, "mean_absolute_difference_as_percent_of_the_mean_size": 22.6, "mean_absolute_difference_in_changes_between_members_as_percent_of_their_mean_size": 9.2}, "RPBE against r²SCAN+rVV10": {"on_each_member's_sign": {"agree": 3, "disagree": 0}, "on_each_pair's_order": {"agree": 3, "disagree": 0}, "mean_difference": -0.48, "mean_absolute_difference_as_percent_of_the_mean_size": 35.0, "mean_absolute_difference_in_changes_between_members_as_percent_of_their_mean_size": 11.8}}}]}